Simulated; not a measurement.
{"formula": "Ba3Th2UN6", "space_group": "C2/m", "property": "band gap", "method": {"name": "HSE06, without phonons or spin–orbit coupling", "program": "dft", "known_error": "In our tests HSE06 left no gap in two magnets that are measured to have one of about 1 eV or more."}, "notes": ["The calculation keeps the crystal's symmetry, so it could miss a gap that needs orbitals or charges to order, or atoms to pair.", "The remaining notes are on the crystal's structure and ground state.", "A partly filled 5f shell has several states in r²SCAN, and a calculation can end in one that is up to 0.1 eV per atom above the lowest, with another gap and another ranking of the magnetic orders. In our tests, r²SCAN's volumes for metals with moments on uranium ran from 4% too small to 7% too large. In our tests against measurement, r²SCAN bound U₂N₃ too strongly, by 0.12 to 0.15 eV per atom, though it had UN's formation energy right.", "DFT can miss strong correlation in the 5f bands of uranium, so the real states at the Fermi level may be quite different.", "r²SCAN can give a metal moments that are too large, or that the real one lacks, and can choose the wrong order."], "caution": "The crystal's structure or ground state is in some doubt; see the notes after the results.", "values": {"band_gap_eV": 0.0}, "structure": {"cell": {"a": 6.404, "b": 11.08, "c": 6.77, "beta": 108.36}, "sites": [["Ba", "2a", 0, 0, 0], ["Ba", "4g", 0, 0.3339, 0], ["Th", "4h", 0, 0.1667, 0.5], ["U", "2d", 0, 0.5, 0.5], ["N", "4i", 0.2493, 0, 0.6857], ["N", "8j", 0.2164, 0.3445, 0.6821]], "relaxed_in": "r²SCAN", "starting_structure": "a calculated one from the Alexandria database"}, "ground_state": {"method": "r²SCAN", "program": "dft", "energy_above_hull_meV_per_atom": 0, "band_gap_eV": 0.0, "band_gap_with_spin_orbit_eV": 0.0, "magnetic_order": "antiferromagnetic", "kind_of_order_is_decided_in_this_method": false}, "notes_on_the_results": {"notes": ["The remaining notes are on the crystal's structure and ground state.", "The ground state's moments on uranium are the spins alone, without the orbital moments that spin–orbit coupling brings. The real moments on uranium, and their order, may be quite different, and in many such metals they vanish.", "The magnetic order is undecided, since the lowest states are too close to rank with confidence."]}, "run_times": {"this_property": ["HSE06 single point with band energies, 2 runs (24 atoms, 42 k-points, bands at 8 k-points, spin-polarised): 12 to 13 min each on 32 vCPUs (Intel Xeon).", "PBEsol+U single point, 3 runs (24 atoms, 9 k-points, spin-polarised): 9 to 46 s each on 4 vCPUs, summing to 68 s.", "PBEsol+U search for the lowest filling of the orbitals (24 atoms, 9 k-points, spin-polarised, light settings): 85 s on 4 vCPUs (Intel Xeon).", "Together these used 13 vCPU-hours."]}}